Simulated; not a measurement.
{"formula": "InGaN2", "space_group": "Pmc2_1", "property": "Seebeck coefficient against doping and temperature", "of": {"carriers": "holes"}, "method": {"name": "Boltzmann equation at a constant relaxation time, on HSE06's bands with spin–orbit coupling, as our own script fitted them to its levels and r²SCAN's", "program": "The DFT code and BoltzTraP2 26.3.1", "known_error": "In our tests on 16 doped crystals with gaps under 1 eV in r²SCAN, it missed 66 measured coefficients by 20 μV/K in the median, and nine in ten by under 70."}, "notes": ["BoltzTraP2 interpolated the bands from 186 k-points that symmetry leaves distinct, and misses further points near the edges by about 1 meV.", "Each mass is that of one parabolic band with as many holes and the same conductivity or Seebeck coefficient.", "The values without an axis are for grains of all orientations side by side.", "While one sign of carrier conducts, the coefficient depends on how the relaxation time changes with energy, and not on its length. The second set of values has scattering in proportion to the density of states, which in doped crystals missed measurements by more, nearly always falling short, and sometimes had the wrong sign.", "Doping only moves the Fermi level in the static crystal's bands, which is crude at 10²¹ per cm³. Phonon drag and polarons are left out, and whether the crystal can be so doped or so heated isn't calculated."], "caution": "Some of these results are doubtful; see the notes after them.", "values": {"net_doping_per_cm3": [1e+18, 1e+19, 1e+20, 1e+21], "seebeck_coefficient_microvolt_per_K": {"300 K": [502, 308, 142, 73], "600 K": [640, 444, 260, 129], "900 K": [726, 528, 336, 172]}, "seebeck_coefficient_with_scattering_by_density_of_states_microvolt_per_K": {"300 K": [429, 235, 73, 36], "600 K": [541, 344, 161, 67], "900 K": [618, 422, 232, 99]}, "seebeck_coefficient_by_axis_microvolt_per_K": {"a": {"300 K": [482, 287, 117, 61], "600 K": [604, 407, 224, 112], "900 K": [692, 495, 305, 158]}, "b": {"300 K": [554, 359, 184, 79], "600 K": [685, 487, 297, 138], "900 K": [752, 554, 359, 178]}, "c": {"300 K": [549, 354, 183, 83], "600 K": [690, 493, 303, 142], "900 K": [758, 561, 365, 182]}}, "conductivity_over_relaxation_time_1e18_per_ohm_m_s": {"300 K": [0.032, 0.31, 2.6, 19], "600 K": [0.024, 0.23, 2.2, 19], "900 K": [0.021, 0.21, 2.0, 19]}, "conductivity_over_relaxation_time_by_axis_1e18_per_ohm_m_s": {"a": {"300 K": [0.069, 0.66, 4.9, 23], "600 K": [0.04, 0.39, 3.5, 23], "900 K": [0.03, 0.29, 2.8, 22]}, "b": {"300 K": [0.015, 0.15, 1.6, 17], "600 K": [0.016, 0.16, 1.7, 18], "900 K": [0.017, 0.17, 1.7, 18]}, "c": {"300 K": [0.013, 0.13, 1.4, 17], "600 K": [0.015, 0.15, 1.5, 17], "900 K": [0.016, 0.16, 1.6, 17]}}, "undoped_seebeck_coefficient_microvolt_per_K": {"900 K": -706}, "undoped_seebeck_coefficient_with_scattering_by_density_of_states_microvolt_per_K": {"900 K": -878}, "undoped_seebeck_coefficient_by_axis_microvolt_per_K": {"a": {"900 K": -620}, "b": {"900 K": -741}, "c": {"900 K": -762}}, "undoped_conductivity_over_relaxation_time_1e18_per_ohm_m_s": {"900 K": 0.0003}, "undoped_conductivity_over_relaxation_time_by_axis_1e18_per_ohm_m_s": {"a": {"900 K": 0.00031}, "b": {"900 K": 0.00028}, "c": {"900 K": 0.0003}}, "undoped_carriers_of_each_sign_per_cm3": {"900 K": 1600000000000000.0}, "fermi_level_below_the_valence_band_top_eV": {"300 K": [-0.09, -0.03, 0.05, 0.2], "600 K": [-0.25, -0.13, 0.0, 0.18], "900 K": [-0.44, -0.26, -0.07, 0.16]}, "conductivity_mass_in_electron_masses": {"300 K": [0.87, 0.9, 1.1, 1.5], "600 K": [1.2, 1.2, 1.3, 1.5], "900 K": [1.4, 1.4, 1.4, 1.5]}, "seebeck_mass_in_electron_masses": {"300 K": [1.1, 1.1, 1.2, 2.5], "600 K": [1.6, 1.6, 1.7, 2.5], "900 K": [2.0, 2.0, 2.1, 2.5]}, "highest_power_factor_over_relaxation_time_1e10_W_per_m_K2_s": {"300 K": 10, "600 K": 32, "900 K": 56}, "doping_at_that_power_factor_per_cm3": {"300 K": 1e+21, "600 K": 1e+21, "900 K": 1e+21}, "seebeck_coefficient_at_that_power_factor_microvolt_per_K": {"300 K": 73, "600 K": 129, "900 K": 172}, "with_a_coefficient_of_at_least_100_microvolt_per_K": {"highest_power_factor_over_relaxation_time_1e10_W_per_m_K2_s": {"300 K": 6.3}, "doping_at_that_power_factor_per_cm3": {"300 K": 3e+20}, "seebeck_coefficient_at_that_power_factor_microvolt_per_K": {"300 K": 100}}, "gap_of_these_bands_eV": 1.6}, "structure": {"cell": {"a": 3.344, "b": 5.855, "c": 5.452}, "sites": [["In", "2a", 0, 0.1736, 0], ["Ga", "2b", 0.5, 0.3394, 0.499], ["N", "2a", 0, 0.1838, 0.6014], ["N", "2b", 0.5, 0.3573, 0.1423]], "relaxed_in": "r²SCAN", "starting_structure": "an ordered model of a disordered alloy, made by putting other elements into a structure from the Materials Project or the Crystallography Open Database and relaxing it with the learned potential PET-OMat"}, "ground_state": {"method": "r²SCAN", "program": "dft", "energy_above_hull_meV_per_atom": 33, "magnetic_order": "none"}, "notes_on_the_results": {"notes": ["The bands are r²SCAN's, corrected by a fit to HSE06's own levels at 57 k-points. Near the edges the fit misses a point that is left out of it by about 3 meV, on average.", "The bands have a gap of 1.60 eV, against a gap of 0.85 eV in r²SCAN with spin–orbit coupling.", "Within 0.3 eV of their top, the valence bands have maxima at Γ (one valley) and at Γ (one valley, 0.12 eV lower).", "The undoped values hang on the gap, and the coefficient above all on the assumption that electrons and holes have the same relaxation time. At 900 K they hold only for a perfect crystal, since a real one's defects can outnumber so few carriers. At 900 K the coefficient can be tens of μV/K off, since the sums count no state over 18 kT from the Fermi level. At 300 and 600 K the gap is too wide for the sums to give them.", "The highest power factor is sought among the dopings of 10¹⁷ to 10²¹ per cm³ that give the coefficient the carriers' own sign, and leave the Fermi level within 0.5 eV of the gap. At 300, 600 and 900 K it is still rising at one of those limits. At 300 K its coefficient is under 100 μV/K in size, so the carriers' own conduction of heat would leave a poor thermoelectric.", "The remaining notes are on the crystal's structure and ground state.", "At its size, the gap in r²SCAN is typically 20 to 40% too narrow, by our tests, and can be under half the real one."]}, "run_times": {"this_property": ["r²SCAN+SOC single point with band energies, 5 runs (8 atoms, 168 k-points): from 8 s (bands at 25 k-points) to 14 s (bands at 69 k-points) on 16 vCPUs (AMD EPYC), summing to 49 s.", "Gaussian-process model of a hybrid's correction to the bands, 3 runs: 2 s each on 4 vCPUs, summing to 6 s.", "HSE06+SOC single point with band energies, 2 runs (8 atoms, 54 k-points, light settings): 83 s (bands at 23 k-points) and 96 s (bands at 18 k-points) on 16 vCPUs (AMD EPYC).", "BoltzTraP2, band interpolation and Boltzmann transport (8 atoms, 12 bands, 186 irreducible k-points): 17 s on 4 vCPUs (Intel Xeon).", "BoltzTraP2, band interpolation and search for valleys (8 atoms, 12 bands, 186 irreducible k-points): 16 s on 4 vCPUs (Intel Xeon).", "Together these used 63 vCPU-minutes."]}}